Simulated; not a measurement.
{"formula": "TiNi6Ge", "space_group": "P4/mmm", "property": "relaxed structure and formation energy", "method": {"name": "r²SCAN", "program": "dft", "known_error": "On alloys and other crystals with few anions or none in our tests, it missed measured formation enthalpies by 0.05 eV per atom and volumes by 1.5% on average. Its competing phases and elements may have used any of our builds. Put on one zero, their energies agreed within 0.13 meV per atom in nine of ten, but about one magnetic run in fifty ended in another state."}, "notes": ["A learned potential took the relaxation's first steps, and DFT finished it. No distortion of lower symmetry was looked for, except any that an order of spins or orbitals brings, so the crystal may be unstable against one.", "The hull is built from a list of measured and predicted phases of these elements, in the same method. Most of those were relaxed by a learned potential and then loosely by DFT, which in a few left the potential's cell as it was.", "In our tests the cohesive energies of 22 transition metals missed by 0.4 eV per atom on average, and a compound carries its elements' errors in proportion.", "The states at the Fermi level are averaged over about 0.1 eV.", "A label such as Ni1 counts that element's sites, in the structure's order.", "The formation energy is relative to ω-Ti (lower in r²SCAN than its usual form), ferromagnetic fcc Ni and diamond Ge."], "structure": {"cell": {"a": 3.559, "c": 7.073}, "sites": [["Ti", "1a", 0, 0, 0], ["Ni", "1c", 0.5, 0.5, 0], ["Ni", "1d", 0.5, 0.5, 0.5], ["Ni", "4i", 0, 0.5, 0.2524], ["Ge", "1b", 0, 0, 0.5]], "relaxed_in": "r²SCAN", "before_relaxation": {"source": "a calculated one, made by putting other elements into a structure from the Materials Project or the Crystallography Open Database and relaxing it with the learned potential PET-OMat", "space_group": "P4/mmm", "cell": {"a": 3.591, "c": 7.134}, "sites": [["Ti", "1a", 0, 0, 0], ["Ni", "1c", 0.5, 0.5, 0], ["Ni", "1d", 0.5, 0.5, 0.5], ["Ni", "4i", 0, 0.5, 0.2519], ["Ge", "1b", 0, 0, 0.5]]}}, "values": {"formation_energy_eV_per_atom": -0.353, "energy_above_hull_meV_per_atom": 2, "cohesive_energy_eV_per_atom": 4.91, "band_gap_eV": 0.0, "states_at_fermi_level_per_eV_per_atom": 0.33, "unenhanced_sommerfeld_coefficient_mJ_per_K2_per_mol_of_atoms": 0.77, "density_g_per_cm3": 8.76, "volume_Å3_per_atom": 11.2, "magnetic_order": "none", "dimensions_of_bonding": 3, "is_polar": false, "nearest_neighbours_Å": {"Ni–Ge": 2.5, "Ni–Ni": 2.5, "Ti–Ni": 2.52}, "neighbours": {"Ti": "12 Ni at 2.52 Å [cuboctahedron]", "Ni1": "4 Ti at 2.52 Å and 8 Ni at 2.52 Å [cuboctahedron]", "Ni2": "8 Ni at 2.50 Å and 4 Ge at 2.52 Å [cuboctahedron]", "Ni3": "8 Ni (2 at 2.50 and 6 at 2.52 Å), 2 Ge at 2.50 Å and 2 Ti at 2.52 Å [cuboctahedron]", "Ge": "12 Ni (8 at 2.50 and 4 at 2.52 Å) [cuboctahedron]"}, "shortest_distances_of_other_pairs_Å": {"Ti–Ge": 3.54, "Ti–Ti": 3.56, "Ge–Ge": 3.56}, "lowest_mixture_of_other_formulas": [{"formula": "Ni3Ge", "space_group": "Pm-3m", "share_of_atoms": 0.5, "formation_energy_eV_per_atom": -0.244, "structure_is_from": "the Materials Project"}, {"formula": "TiNi3", "space_group": "P6_3/mmc", "share_of_atoms": 0.5, "formation_energy_eV_per_atom": -0.465, "structure_is_from": "the Materials Project"}], "energy_above_that_mixture_meV_per_atom": 2}, "notes_on_the_results": {"notes": ["Another structure of this formula, one from Alexandria in space group P4/mmm too but with its atoms arranged differently, lies 18 meV per atom above the crystal.", "No lower state came from starting with parallel spins."]}, "run_times": {"relaxation_and_ground_state": ["r²SCAN single point, 5 runs (8 atoms): from 8 s (100 k-points, spin-polarised) to 15 s (968 k-points) on 4 vCPUs (AMD EPYC), summing to 58 s.", "r²SCAN relaxation (8 atoms, 432 k-points, 5 steps): 17 s on 4 vCPUs (AMD EPYC).", "r²SCAN single point with band energies (8 atoms, 486 k-points, bands at 234 k-points): 21 s on 4 vCPUs (AMD EPYC).", "Together these used 6.4 vCPU-minutes."]}}